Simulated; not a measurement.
{"formula": "BaGa4O7", "space_group": "C2/c", "property": "band gap", "method": {"name": "HSE06, without phonons or spin–orbit coupling, but for the values that name the coupling", "program": "dft"}, "structure": {"cell": {"a": 13.663, "b": 9.41, "c": 5.786, "beta": 104.59}, "sites": [["Ba", "4e", 0, 0.1914, 0.25], ["Ga", "8f", 0.1211, 0.4362, 0.7788], ["Ga", "8f", 0.1736, 0.0871, 0.7945], ["O", "4e", 0, 0.4774, 0.25], ["O", "8f", 0.1221, 0.0367, 0.0458], ["O", "8f", 0.1274, 0.2585, 0.6693], ["O", "8f", 0.1861, 0.4401, 0.1078]], "relaxed_in": "r²SCAN", "starting_structure": "a calculated one from the Materials Project"}, "values": {"band_gap_eV": 4.25, "gap_type": "direct", "valence_top_at": "Γ", "conduction_bottom_at": "Γ", "least_direct_gap_eV": 4.25, "band_gap_with_spin_orbit_eV": 4.25}, "ground_state": {"method": "r²SCAN", "program": "dft", "energy_above_hull_meV_per_atom": 23, "band_gap_eV": 3.09, "magnetic_order": "none"}, "notes_on_the_results": {"notes": ["Spin–orbit coupling doesn't change the gap in r²SCAN on this structure, and so is taken not to change HSE06's.", "The remaining notes are on the crystal's structure and ground state.", "The crystal lies 23 meV per atom above another structure of this formula, one built by analogy with a form of BaFe₄O₇, in space group P6_3/m."], "on_the_method": {"known_error": "In our tests on crystals other than halides to which it gave 4 to 6 eV, HSE06 missed 14 measured band gaps by 0.4 eV on average, nearly always too narrow, and 28 edges of absorption by as much, either way."}}, "run_times": {"this_property": ["HSE06 single point with band energies (24 atoms, 18 k-points, bands at 2 k-points): 17 s on 16 vCPUs (AMD EPYC).", "r²SCAN+SOC single point with band energies (24 atoms, 30 k-points, with a search for the band edges over many further k-points): 34 s on 16 vCPUs (AMD EPYC).", "Together these used 14 vCPU-minutes.", "Of these, the runs added for a study of the band edges with spin–orbit coupling (methods run: r²SCAN+SOC) used 9.1 vCPU-minutes.", "A calculation may also rest on runs that weren't added for it."]}}